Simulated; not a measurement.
{"formula": "Pr", "space_group": "Fm-3m", "property": "relaxed structure and formation energy", "method": {"name": "r²SCAN", "program": "our DFT code", "known_error": "On elements in our tests, it missed measured volumes by 1.5% on average. Its competing phases and elements may have used one too. Put on one zero, their energies agreed within 0.13 meV per atom in nine of ten, but about one magnetic run in fifty ended in another state."}, "notes": ["A learned potential took the relaxation's first steps, and DFT finished it. No distortion of lower symmetry was looked for, except any that an order of spins or orbitals brings, so the crystal may be unstable against one.", "The hull is built from a list of measured and predicted phases of these elements, in the same method. Most of those were relaxed by a learned potential and then loosely by DFT, which in a few left the potential's cell as it was.", "The states at the Fermi level are averaged over about 0.1 eV.", "A real form can lie above another if it is made at high pressure or temperature. DFT can also misrank two forms, as r²SCAN puts rutile above anatase, and hcp Co above bcc.", "Pr is calculated as trivalent, with its 4f electrons held in the core, so their moment and levels are left out. Its PAW file is pslibrary's, regenerated with an added f projector that was set by agreement with VASP.", "Holding 4f in the core leaves false steps in formation energy from one lanthanide to the next. The energy above the hull mostly cancels these steps. A frozen 4f shell overstates the lanthanides' contraction. In our r²SCAN tests against measured cells, insulators' volumes were typically 2% too large with Pr or Nd and 1 to 2% too small with Dy to Tm, against 0.5% too large with Y, La or Lu."], "caution": "Some of these results are doubtful; see the notes after them.", "values": {"formation_energy_eV_per_atom": 0.011, "energy_above_hull_meV_per_atom": 11, "band_gap_eV": 0.0, "states_at_fermi_level_per_eV_per_atom": 1.38, "unenhanced_sommerfeld_coefficient_mJ_per_K2_per_mol_of_atoms": 3.25, "density_g_per_cm3": 6.38, "volume_Å3_per_atom": 36.66, "magnetic_order_without_4f_moments": "none", "dimensions_of_bonding": 3, "is_polar": false, "nearest_neighbours_Å": {"Pr–Pr": 3.73}, "neighbours": {"Pr": "12 Pr at 3.73 Å [cuboctahedron]"}}, "measured": ["Measured at an unlisted temperature: a = 5.161 Å (Wyckoff, Crystal Structures, volume 1, 1963; COD 9008479). The relaxed volume is 6.7% larger.", "The measured magnetic order is ferromagnetic, by magnetic susceptibility (quoted by Nature, in a report of 1969). The calculation holds the 4f electrons of Pr in the core, and so leaves out their moments.", "A real order can be non-collinear, or repeat over a longer distance than any of the few arrangements that are calculated.", "Measured on Pr (P63/mmc): Sommerfeld coefficient 19 mJ/(K²·mol of atoms) (low-temperature specific heat).", "Measured on Pr (P63/mmc): Sommerfeld coefficient 20 mJ/(K²·mol of atoms).", "Measured on Pr (P63/mmc): band gap 0 eV (a metal, no gap).", "Measured on Pr (phase not stated): band gap 0 eV (metallic, no gap).", "Measured: density 6.805 g/cm³ (β, fcc, calculated from cell dimensions).", "Measured: volume 34.37 Å³/atom (diffraction)."], "structure": {"cell": {"a": 5.273}, "sites": [["Pr", "4a", 0, 0, 0]], "relaxed_in": "r²SCAN", "before_relaxation": {"source": "a measured one from the Crystallography Open Database", "space_group": "Fm-3m", "cell": {"a": 5.161}, "sites": [["Pr", "4a", 0, 0, 0]]}}, "notes_on_the_results": {"notes": ["Its volume ends 7% larger than in the measured structure from which it began, which is beyond the usual error.", "The formation energy is relative to double hcp Pr.", "Another structure of this formula, a measured one (COD 9008527) in space group P6_3/mmc, lies 11 meV per atom below the crystal. That structure has a formation energy of 0.001 eV per atom and 36.4 Å³ per atom, and is listed with 4 atoms in its primitive cell. On its own mesh of k-points, that structure's gap is zero in r²SCAN.", "The relaxed crystal is itself among the listed phases, one from the Materials Project, and the Materials Project or the COD lists a sample in its space group.", "No lower state came from starting with parallel spins."]}, "run_times": {"relaxation_and_ground_state": ["Our DFT code, r²SCAN single point, 3 runs (1 atom): from 5 s (6×6×6 k-mesh, spin-polarised) to 5 s (11×11×11 k-mesh, light settings) on 4 vCPUs (AMD EPYC), summing to 15 s.", "Our DFT code, r²SCAN relaxation, 2 runs (1 atom, 4 steps): 6 s (14×14×14 k-mesh) and 7 s (18×18×18 k-mesh) on 4 vCPUs (AMD EPYC).", "Our DFT code, r²SCAN single point with band energies (1 atom, 11×11×11 k-mesh, bands at 199 k-points): 6 s on 4 vCPUs (AMD EPYC).", "Together these used 2.3 vCPU-minutes."]}}